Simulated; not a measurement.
{"formula": "Cs3TlZn2Br8", "space_group": "P-3m1", "property": "band gap", "method": {"name": "HSE06, without phonons or spin–orbit coupling, but for the values that name the coupling", "program": "dft", "known_error": "In our tests on ten halides of Tl or Pb, HSE06 without spin–orbit coupling missed the measured gap by 0.3 eV on average, either way."}, "notes": ["The change that spin–orbit coupling makes to the gap is from HSE06 made self-consistent with it.", "In our tests on five halides of Tl or Pb, HSE06's gap with the coupling was 0.4 to 1.0 eV narrower than the measured one."], "structure": {"cell": {"a": 7.791, "c": 10.099}, "sites": [["Cs", "1a", 0, 0, 0], ["Cs", "2d", "1/3", "2/3", 0.3831], ["Tl", "1b", 0, 0, 0.5], ["Zn", "2d", "1/3", "2/3", 0.8098], ["Br", "2d", "1/3", "2/3", 0.0408], ["Br", "6i", 0.1714, 0.8286, 0.7069]], "relaxed_in": "r²SCAN+rVV10", "starting_structure": "a calculated one from the Alexandria database"}, "values": {"band_gap_eV": 4.11, "gap_type": "indirect", "valence_top_at": "K", "conduction_bottom_at": "A", "least_direct_gap_eV": 4.58, "least_direct_gap_at": "M", "band_gap_with_spin_orbit_eV": 3.86, "least_direct_gap_with_spin_orbit_eV": 4.33}, "ground_state": {"method": "r²SCAN+rVV10", "program": "dft", "energy_above_hull_meV_per_atom": 49, "band_gap_eV": 3.62, "band_gap_with_spin_orbit_eV": 3.37, "magnetic_order": "none"}, "run_times": {"this_property": ["HSE06 single point with band energies, 2 runs (14 atoms, bands at 2 k-points): 17 s (9 k-points) and 34 s (18 k-points) on 16 vCPUs (Intel Xeon).", "HSE06+SOC single point with band energies (14 atoms, 9 k-points, bands at 2 k-points): 1.7 min on 32 vCPUs (Intel Xeon).", "Together these used 67 vCPU-minutes."]}}